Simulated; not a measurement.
{"material": "amorphous SiO₂/largely crystalline HfO₂ with an oxide layer of 75% Al and 25% Te", "family": "dipole layers between amorphous silica and largely crystalline hafnia", "design": {"dopant": "Al", "codopant": "Te", "share": 25}, "added_cations_1e14_per_cm2": {"Al": 5.44, "Te": 1.81}, "method": "Learned potentials made this structure. NEP89 quenched the two films, and PET-MAD relaxed them, and then, with every mass set to 25 u, melted the middle of the stack at 5000 K, held it at 3200 K for 4.5 ps, cooled it to 1400 K in 9 ps and then to 100 K, and relaxed it. r²SCAN at 500 eV (PAW, Γ point, dipole correction) then relaxed it for up to 12 steps, towards 0.12 eV/Å. Atoms tagged 0 stayed where the potentials put them, and those tagged 2 moved as one body. The undoped stacks' and crystalline oxides' values were calculated beforehand in the DFT code, with the same PAW files. A threshold shift is the vacuum step of a blank, which is the same stack with a layer of HfO₂, less this stack's.", "check_against_measurements": "This method missed its check: for six elements, differences between mean shifts were 0.32 V off, where 0.25 was allowed and predicting no change gives 0.44. That supports a large change's direction, and not its size. The other quantities are unchecked. Measured with Al alone, in other stacks: +40 mV for each 10¹⁴/cm² (Suarez-Segovia et al., IEEE Electron Device Letters), and +0.12 V for 0.56 nm of its oxide (Zheng et al., IEEE Transactions on Electron Devices, 2022). No measured shift was compared for Te.", "limits": "There is no silicon channel, gate metal or fixed charge, and the layer was put at the interface by hand. The potentials have no explicit long-range electrostatics. PET-MAD's energies favour large dipoles more than r²SCAN's do, so it probably exaggerates differences between layers. The slab's free faces can set its gap. The melt's height is fixed by an assumed volume for each oxide, which the added thickness mostly repeats.", "note": "This is one small glass. Its step scatters from glass to glass by 0.6 to 1.2 V, depending on the layer, so only the mean of many is a prediction. A state's shares are as the DFT code divides it among the atoms, and another division would give other shares.", "zero_of_the_shifts": "The blank only adds HfO₂ to HfO₂, which should shift nothing, yet its vacuum step lies 0.26 ± 0.05 V from that of the stack with no layer, for an unknown cause. So the zero of these shifts is unsure by about that much, and those from the blank were mostly more negative than the measured ones. This layer's mean shift is negative from the blank and positive from the stack with no layer, so the calculation doesn't show which way it moves a threshold.", "threshold_shift_of_all_cells_V": {"mean": -0.056, "standard_error": 0.079, "cells": 127, "mean_from_the_stack_with_no_layer": 0.21}, "r2SCAN": {"vacuum_step_hafnia_less_silica_eV": -2.67, "slab_gap_eV": 3.643, "highest_filled_state_shares": {"Si": 0.03, "O": 0.96, "Hf": 0.0, "Al": 0.01, "Te": 0.0}, "lowest_empty_state_shares": {"Si": 0.0, "O": 0.45, "Hf": 0.13, "Al": 0.02, "Te": 0.4}, "threshold_shift_V": 1.142, "largest_force_left_eV_per_angstrom": 0.159, "dopants": {"Al": {"effective_coordination_number": 3.69, "oxygen_bond_angstrom": 1.744, "share_of_its_oxygens_on_Si": 0.45, "share_of_its_oxygens_on_Hf": 0.4}, "Te": {"effective_coordination_number": 3.06, "oxygen_bond_angstrom": 1.883, "share_of_its_oxygens_on_Si": 0.0, "share_of_its_oxygens_on_Hf": 0.5}}, "Si_O_Si_bridges": 40, "oxygens_on_one_Si": 17, "O_O_bonds": 0}, "structure_from_the_learned_potentials": {"cell_angstrom": [10.5, 10.5, 29.0], "elements": "Si O O O O O O O O O Si O Si O O Si Si Si O O O O Si O O O O O Si O O Si O O O Si Si O O O O O O O O Si O Si O O Si Si Si O Si Si Si Si O O Si O O Si O O O Si O O Si O O O Hf Hf Hf O O Hf Hf O O O O Hf O O O Hf O O Hf O O O Hf O O Hf Hf Hf O Hf O O O O Hf O Hf O O O Hf Hf O O O O Hf O Hf O Hf O O O O Hf O O O O O O O Hf O O O O Hf Hf Al O Al O O O O O O Al Te O O Al O O Al Al O Te O", "tags": "101111111000101100001001001001001111110001001000101111111000110011000111211211111111222211121212121221211221222221112122212122121222112111211222111111111111111111111", "positions_angstrom": [[7.81, 4.281, 12.885], [1.604, 3.578, 8.708], [8.982, 1.717, 9.68], [10.451, 3.602, 10.77], [8.143, 5.546, 12.015], [8.143, 9.791, 9.994], [7.261, 1.97, 15.015], [5.312, 4.293, 10.413], [5.368, 9.908, 10.856], [5.848, 6.997, 9.071], [1.526, 3.075, 7.175], [8.261, 9.441, 5.444], [9.321, 2.466, 11.079], [1.726, 1.472, 7.11], [9.922, 7.298, 11.825], [10.291, 9.25, 18.673], [8.939, 3.014, 6.09], [4.393, 4.19, 7.117], [9.164, 0.213, 7.567], [5.529, 4.785, 6.059], [4.545, 1.762, 10.104], [5.599, 0.946, 6.272], [9.341, 0.075, 5.949], [8.877, 2.233, 19.681], [7.541, 5.536, 7.628], [2.897, 3.779, 6.511], [4.589, 2.806, 12.557], [0.413, 10.182, 5.687], [8.28, 0.438, 8.887], [2.0, 7.689, 12.012], [4.138, 5.215, 8.35], [7.196, 8.347, 6.076], [1.473, 5.635, 10.415], [7.305, 7.987, 11.887], [0.542, 9.212, 10.423], [9.945, 0.304, 16.282], [1.841, 9.254, 9.466], [7.946, 3.064, 11.788], [1.435, 9.415, 7.927], [3.192, 10.084, 6.039], [8.231, 4.339, 5.387], [10.012, 1.508, 12.165], [5.116, 2.912, 7.813], [6.744, 0.899, 8.602], [8.425, 6.771, 9.766], [7.1, 5.345, 6.069], [7.702, 2.66, 7.114], [7.386, 6.855, 8.572], [2.821, 10.359, 10.119], [7.171, 6.848, 5.388], [1.411, 4.032, 10.237], [4.915, 5.722, 9.686], [4.318, 3.089, 11.01], [6.409, 4.699, 13.669], [4.398, 0.17, 9.831], [8.423, 6.962, 11.38], [0.539, 8.435, 11.862], [1.708, 10.411, 6.671], [7.702, 8.119, 7.606], [9.097, 1.572, 5.298], [5.906, 4.72, 15.236], [2.824, 2.106, 15.037], [4.488, 10.1, 8.268], [6.295, 1.896, 7.411], [2.535, 7.797, 9.436], [2.725, 3.467, 10.988], [5.653, 8.899, 6.094], [4.717, 10.113, 6.659], [10.487, 3.394, 6.601], [7.272, 4.781, 16.124], [2.502, 6.828, 10.719], [4.027, 6.36, 10.886], [4.702, 5.788, 23.701], [3.807, 5.796, 19.915], [5.034, 9.239, 18.127], [6.141, 9.292, 22.175], [2.902, 6.004, 16.33], [5.022, 5.913, 15.974], [9.662, 7.615, 18.569], [10.407, 5.706, 18.502], [2.591, 7.415, 19.51], [1.267, 2.338, 20.015], [8.895, 5.72, 19.881], [6.462, 5.814, 19.994], [2.26, 5.79, 23.65], [0.89, 2.291, 22.17], [9.953, 9.29, 23.701], [5.026, 0.541, 21.884], [5.02, 9.163, 16.081], [5.244, 5.812, 18.297], [1.181, 5.795, 20.074], [10.275, 7.541, 21.887], [2.418, 0.499, 19.462], [5.027, 7.54, 21.888], [3.948, 7.452, 17.938], [10.276, 4.041, 21.885], [8.54, 3.306, 15.828], [2.26, 2.291, 23.643], [2.714, 10.01, 14.648], [8.806, 4.039, 23.278], [6.144, 2.29, 22.18], [7.728, 4.042, 19.598], [9.953, 5.79, 23.701], [7.558, 0.593, 19.608], [6.416, 9.331, 20.0], [5.026, 4.039, 21.887], [2.302, 0.538, 21.688], [6.491, 7.61, 18.116], [0.891, 5.791, 22.175], [2.26, 9.294, 23.648], [3.554, 4.038, 23.276], [7.511, 2.293, 23.657], [7.554, 4.036, 21.694], [1.135, 4.03, 18.196], [2.634, 4.063, 19.538], [7.84, 7.576, 19.604], [7.554, 0.546, 21.694], [3.252, 0.196, 17.564], [7.553, 7.54, 21.693], [4.701, 9.29, 23.699], [3.554, 0.539, 23.273], [7.691, 0.02, 12.8], [6.14, 5.789, 22.177], [3.603, 4.642, 17.772], [3.555, 7.539, 23.277], [7.511, 9.294, 23.648], [8.906, 9.595, 19.533], [2.304, 4.042, 21.689], [9.06, 4.093, 17.968], [8.805, 7.54, 23.277], [9.954, 2.289, 23.698], [10.275, 0.54, 21.883], [6.105, 3.859, 18.301], [8.966, 1.334, 17.148], [4.702, 2.288, 23.702], [6.378, 2.273, 20.133], [5.025, 3.39, 15.406], [10.403, 2.387, 18.32], [7.511, 5.791, 23.65], [3.694, 2.249, 19.285], [0.008, 3.215, 16.11], [2.303, 7.54, 21.693], [0.891, 9.29, 22.173], [8.806, 0.54, 23.278], [5.333, 2.299, 18.668], [5.149, 0.658, 14.16], [4.438, 2.327, 14.176], [2.009, 4.833, 15.113], [8.918, 3.964, 14.036], [2.918, 7.468, 15.026], [9.294, 0.262, 14.821], [0.909, 0.982, 16.283], [10.037, 9.381, 17.025], [6.997, 9.562, 11.272], [4.081, 8.784, 14.444], [3.634, 9.306, 19.673], [0.206, 9.422, 13.048], [9.562, 0.172, 13.077], [1.541, 6.753, 17.739], [0.506, 0.397, 18.726], [2.565, 0.586, 15.979], [1.522, 3.241, 15.328], [1.056, 8.91, 19.781], [6.934, 0.19, 14.627], [6.03, 0.709, 18.163]]}, "structure_after_r2SCAN": {"cell_angstrom": [10.5, 10.5, 29.0], "elements": "Si O O O O O O O O O Si O Si O O Si Si Si O O O O Si O O O O O Si O O Si O O O Si Si O O O O O O O O Si O Si O O Si Si Si O Si Si Si Si O O Si O O Si O O O Si O O Si O O O Hf Hf Hf O O Hf Hf O O O O Hf O O O Hf O O Hf O O O Hf O O Hf Hf Hf O Hf O O O O Hf O Hf O O O Hf Hf O O O O Hf O Hf O Hf O O O O Hf O O O O O O O Hf O O O O Hf Hf Al O Al O O O O O O Al Te O O Al O O Al Al O Te O", "tags": "101111111000101100001001001001001111110001001000101111111000110011000111211211111111222211121212121221211221222221112122212122121222112111211222111111111111111111111", "positions_angstrom": [[7.886, 4.205, 12.775], [1.604, 3.578, 8.708], [9.077, 1.628, 9.712], [10.554, 3.466, 10.862], [8.178, 5.545, 12.024], [8.118, 9.762, 9.973], [7.502, 1.478, 15.009], [5.337, 4.25, 10.413], [5.333, 9.929, 10.859], [5.848, 6.997, 9.071], [1.526, 3.075, 7.175], [8.261, 9.441, 5.444], [9.397, 2.356, 11.114], [1.726, 1.472, 7.11], [9.776, 7.48, 11.976], [10.505, 8.299, 18.469], [8.939, 3.014, 6.09], [4.393, 4.19, 7.117], [9.164, 0.213, 7.567], [5.529, 4.785, 6.059], [4.461, 1.746, 9.982], [5.599, 0.946, 6.272], [9.341, 0.075, 5.949], [9.105, 1.417, 19.458], [7.541, 5.536, 7.628], [2.897, 3.779, 6.511], [4.577, 2.537, 12.46], [0.413, 10.182, 5.687], [8.28, 0.438, 8.887], [1.983, 7.563, 11.982], [4.138, 5.215, 8.35], [7.196, 8.347, 6.076], [1.421, 5.601, 10.374], [7.138, 7.898, 11.815], [0.528, 9.032, 10.341], [10.032, -0.648, 16.181], [1.854, 9.177, 9.435], [8.004, 3.022, 11.684], [1.435, 9.415, 7.927], [3.192, 10.084, 6.039], [8.231, 4.339, 5.387], [9.935, 1.446, 12.331], [5.116, 2.912, 7.813], [6.744, 0.899, 8.602], [8.439, 6.771, 9.772], [7.1, 5.345, 6.069], [7.702, 2.66, 7.114], [7.386, 6.855, 8.572], [2.791, 10.283, 10.141], [7.171, 6.848, 5.388], [1.438, 3.993, 10.239], [4.934, 5.689, 9.679], [4.33, 3.024, 10.957], [6.446, 4.394, 13.523], [4.352, 0.144, 9.814], [8.37, 6.975, 11.38], [0.58, 8.401, 11.835], [1.708, 10.411, 6.671], [7.702, 8.119, 7.606], [9.097, 1.572, 5.298], [5.888, 4.203, 15.019], [2.814, 1.474, 14.876], [4.488, 10.1, 8.268], [6.295, 1.896, 7.411], [2.584, 7.737, 9.396], [2.771, 3.503, 10.994], [5.653, 8.899, 6.094], [4.717, 10.113, 6.659], [10.487, 3.394, 6.601], [7.111, 4.301, 16.125], [2.498, 6.753, 10.661], [4.018, 6.292, 10.881], [4.934, 4.869, 23.417], [4.027, 4.872, 19.609], [5.244, 8.341, 17.838], [6.373, 8.372, 21.89], [2.919, 5.3, 16.087], [4.956, 5.363, 15.655], [9.789, 6.682, 18.296], [10.576, 4.814, 18.299], [2.824, 6.523, 19.269], [1.46, 1.48, 19.702], [9.11, 4.792, 19.686], [6.666, 4.944, 19.658], [2.492, 4.871, 23.365], [1.122, 1.371, 21.885], [10.184, 8.37, 23.416], [5.258, -0.378, 21.599], [5.129, 8.362, 15.786], [5.452, 4.923, 17.897], [1.41, 4.829, 19.804], [10.507, 6.621, 21.602], [2.645, -0.355, 19.186], [5.259, 6.62, 21.603], [4.116, 6.599, 17.689], [10.508, 3.122, 21.601], [8.586, 2.989, 15.598], [2.492, 1.371, 23.358], [2.87, 9.371, 14.417], [9.038, 3.119, 22.994], [6.375, 1.37, 21.895], [7.886, 3.158, 19.332], [10.184, 4.87, 23.416], [7.859, -0.295, 19.212], [6.645, 8.441, 19.696], [5.258, 3.119, 21.602], [2.534, -0.382, 21.403], [6.661, 6.756, 17.8], [1.123, 4.872, 21.89], [2.492, 8.374, 23.363], [3.786, 3.118, 22.991], [7.743, 1.373, 23.372], [7.786, 3.116, 21.41], [1.27, 3.11, 17.824], [2.824, 3.196, 19.195], [7.995, 6.685, 19.321], [7.786, -0.374, 21.41], [3.37, -0.537, 17.29], [7.785, 6.62, 21.409], [4.933, 8.37, 23.414], [3.786, -0.381, 22.988], [7.741, -0.199, 12.772], [6.372, 4.869, 21.892], [3.718, 3.85, 17.419], [3.787, 6.619, 22.992], [7.743, 8.374, 23.363], [9.126, 8.632, 19.346], [2.536, 3.122, 21.404], [9.17, 3.282, 17.66], [9.037, 6.62, 22.992], [10.186, 1.369, 23.414], [10.507, -0.38, 21.598], [6.222, 2.935, 18.083], [9.041, 0.111, 17.284], [4.933, 1.368, 23.417], [6.621, 1.318, 19.846], [5.103, 2.825, 15.166], [10.571, 1.436, 18.067], [7.743, 4.872, 23.365], [3.906, 1.394, 19.072], [-0.083, 2.256, 15.724], [2.535, 6.62, 21.408], [1.123, 8.371, 21.889], [9.038, -0.38, 22.993], [5.527, 1.361, 18.435], [5.243, 0.236, 14.032], [4.404, 1.807, 13.975], [1.87, 4.18, 14.929], [8.961, 3.944, 13.976], [2.863, 6.838, 14.846], [9.291, -0.529, 14.772], [0.946, 0.177, 16.227], [10.374, 8.407, 16.801], [6.947, 9.502, 11.207], [4.109, 8.034, 14.197], [3.834, 8.452, 19.377], [0.504, 9.53, 12.928], [9.591, -0.034, 13.07], [1.672, 5.942, 17.571], [0.706, -0.546, 18.609], [2.622, -0.098, 15.757], [1.481, 2.568, 15.123], [1.235, 7.902, 19.555], [6.968, -0.257, 14.567], [6.202, -0.195, 17.861]]}, "run_times": ["melt and quench of 2 cells with the learned potential PET-MAD, 64 runs (165 atoms): 1,908 to 4,987 s each on 4 vCPUs (AMD EPYC, Intel Xeon).", "r²SCAN relaxation, 128 runs (165 atoms): 108 to 736 s each on 16 vCPUs (AMD EPYC, Intel Xeon).", "HSE06 single point, 4 runs (165 atoms): 373 to 729 s each on 16 vCPUs (AMD EPYC, Intel Xeon)."]}